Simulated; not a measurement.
{"formula": "Sr7CaMn2Fe6O24", "space_group": "Amm2", "property": "electric field gradients and quadrupole couplings", "method": {"name": "r²SCAN+U (U = 1.7 eV on Mn and 2.5 eV on Fe)", "program": "dft", "known_error": "In our tests on 74 crystals, none a known magnet or with a U, 83 quadrupole couplings lay typically 10% from the measured ones, but small ones can be far off, and in four salts with nearly degenerate d orbitals Fe's Mössbauer splittings were mostly 1.6 to 3 times too large."}, "notes": ["The gradients are for atoms at rest. Vzz is the tensor's principal value of largest size. A coupling is the size of eQVzz/h, for the isotope's tabulated quadrupole moment Q (Stone, IAEA, INDC(NDS)-0833, 2021). A site's number counts its element's sites in the structure's order.", "The gradients are those of the magnetic state, whose order, uneven filling of the orbitals or slight distortion can give a site a gradient or an asymmetry that the structure's symmetry forbids. Where it makes a site's atoms differ, the largest is given. An NQR line leaves out the hyperfine field of that order, which would split it.", "The remaining notes are on the crystal's structure and ground state.", "r²SCAN+U can choose the wrong magnetic order, or give one to a crystal that really has none."], "caution": "Some of these results are doubtful; see the notes after them.", "values": {"sites": {"Sr1": {"Vzz_1e21_V_per_m2": 1.2, "asymmetry": 0.86, "isotope": "87Sr", "quadrupole_coupling_size_MHz": 8.87, "highest_NQR_line_MHz": 1.39}, "Sr2": {"Vzz_1e21_V_per_m2": -1.05, "asymmetry": 0.56, "isotope": "87Sr", "quadrupole_coupling_size_MHz": 7.75, "highest_NQR_line_MHz": 1.26}, "Sr3": {"Vzz_1e21_V_per_m2": -1.41, "asymmetry": 0.6, "isotope": "87Sr", "quadrupole_coupling_size_MHz": 10.4, "highest_NQR_line_MHz": 1.68}, "Sr4": {"Vzz_1e21_V_per_m2": 0.47, "asymmetry": 0.74, "isotope": "87Sr", "quadrupole_coupling_size_MHz": 3.48, "highest_NQR_line_MHz": 0.553}, "Sr5": {"Vzz_1e21_V_per_m2": -0.43, "asymmetry": 0.38, "isotope": "87Sr", "quadrupole_coupling_size_MHz": 3.18, "highest_NQR_line_MHz": 0.523}, "Ca": {"Vzz_1e21_V_per_m2": -0.75, "asymmetry": 0.87, "isotope": "43Ca", "quadrupole_coupling_size_MHz": 0.742, "highest_NQR_line_MHz": 0.146}, "Mn": {"Vzz_1e21_V_per_m2": 1.21, "asymmetry": 0.04, "Vzz_axis": "at 82° to its shortest bond (to O)", "isotope": "55Mn", "quadrupole_coupling_size_MHz": 9.65, "highest_NQR_line_MHz": 2.89}, "Fe1": {"Vzz_1e21_V_per_m2": null}, "Fe2": {"Vzz_1e21_V_per_m2": -0.77, "asymmetry": 0.77}, "O1": {"Vzz_1e21_V_per_m2": 11.3, "asymmetry": 0.03, "isotope": "17O", "quadrupole_coupling_size_MHz": 6.98, "highest_NQR_line_MHz": 2.09}, "O2": {"Vzz_1e21_V_per_m2": 13.6, "asymmetry": 0.01, "isotope": "17O", "quadrupole_coupling_size_MHz": 8.43, "highest_NQR_line_MHz": 2.53}, "O3": {"Vzz_1e21_V_per_m2": 11.0, "asymmetry": 0.16, "isotope": "17O", "quadrupole_coupling_size_MHz": 6.79, "highest_NQR_line_MHz": 2.03}, "O4": {"Vzz_1e21_V_per_m2": 13.8, "asymmetry": 0.02, "isotope": "17O", "quadrupole_coupling_size_MHz": 8.56, "highest_NQR_line_MHz": 2.57}, "O5": {"Vzz_1e21_V_per_m2": 12.9, "asymmetry": 0.05, "isotope": "17O", "quadrupole_coupling_size_MHz": 7.98, "highest_NQR_line_MHz": 2.39}, "O6": {"Vzz_1e21_V_per_m2": 13.0, "asymmetry": 0.06, "isotope": "17O", "quadrupole_coupling_size_MHz": 8.06, "highest_NQR_line_MHz": 2.42}, "O7": {"Vzz_1e21_V_per_m2": 12.2, "asymmetry": 0.02, "isotope": "17O", "quadrupole_coupling_size_MHz": 7.57, "highest_NQR_line_MHz": 2.27}, "O8": {"Vzz_1e21_V_per_m2": 13.0, "asymmetry": 0.02, "isotope": "17O", "quadrupole_coupling_size_MHz": 8.03, "highest_NQR_line_MHz": 2.41}, "O9": {"Vzz_1e21_V_per_m2": 12.3, "asymmetry": 0.04, "isotope": "17O", "quadrupole_coupling_size_MHz": 7.62, "highest_NQR_line_MHz": 2.29}, "O10": {"Vzz_1e21_V_per_m2": 13.1, "asymmetry": 0.05, "isotope": "17O", "quadrupole_coupling_size_MHz": 8.09, "highest_NQR_line_MHz": 2.43}}}, "structure": {"cell": {"a": 7.639, "b": 10.85, "c": 10.873}, "sites": [["Sr", "2a", 0, 0, 0], ["Sr", "2a", 0, 0, 0.4992], ["Sr", "2b", 0.5, 0, -0.001], ["Sr", "4d", 0, 0.2484, 0.2498], ["Sr", "4e", 0.5, 0.2489, 0.2499], ["Ca", "2b", 0.5, 0, 0.4986], ["Mn", "4c", 0.2509, 0, 0.2505], ["Fe", "4c", 0.2509, 0, 0.7488], ["Fe", "8f", 0.2508, 0.2491, 0.4996], ["O", "2a", 0, 0, 0.237], ["O", "2a", 0, 0, 0.7424], ["O", "2b", 0.5, 0, 0.2706], ["O", "2b", 0.5, 0, 0.7558], ["O", "4d", 0, 0.2522, 0.509], ["O", "4e", 0.5, 0.2439, 0.4907], ["O", "8f", 0.2636, 0.1245, 0.1255], ["O", "8f", 0.2445, 0.1246, 0.8734], ["O", "8f", 0.2383, 0.124, 0.3747], ["O", "8f", 0.26, 0.1224, 0.6237]], "relaxed_in": "r²SCAN+U (U = 1.7 eV on Mn and 2.5 eV on Fe)", "starting_structure": "a calculated one from the Materials Project"}, "ground_state": {"method": "r²SCAN+U", "program": "dft", "energy_above_hull_meV_per_atom": 19, "magnetic_order": "ferromagnetic"}, "notes_on_the_results": {"notes": ["In 10²¹ V/m², Vzz comes out as +0.45 (asymmetry 0.43) at Fe1. That isn't given as a value, since it changes much with the k-points.", "At Mn, a coarser mesh of k-points changes the gradient by 5%.", "Among the atoms of Mn, Vzz lies along 2 different directions.", "By Löwdin's projections, Mn's d orbitals hold 4.99 electrons, and dxy + dx²−y² − (dxz + dyz)/2 − dz² is +0.04, with z along the axis of Vzz. These counts move charge from anions to cations, so they compare only between sites with like neighbours, and to about 0.03 electron. A positive imbalance makes Vzz more positive, but uneven p orbitals, which aren't counted, often outweigh it.", "At Sr1, Sr2, Sr3, Sr4, Sr5, Ca, Fe2, O1, O2, O3, O4, O5, O6, O7, O8, O9 and O10, a coarser mesh of k-points may change the gradient by up to a quarter, or by 0.04 × 10²¹ V/m² where it is small.", "Where the asymmetry is near 1, Vzz's sign and axis say little.", "The remaining notes are on the crystal's structure and ground state.", "The electrons with a U may settle in several states, and this is the lowest that a search found in this cell.", "The crystal comes out as a metal with its U, which suits insulators: a U favours moments, and an order of charges or orbitals that would open a gap can be missed."]}, "run_times": {"this_property": ["r²SCAN+U single point with electric field gradients, 2 runs (40 atoms, spin-polarised): 3.6 min (128 k-points) and 3.8 min (240 k-points) on 16 vCPUs.", "r²SCAN+U single point (40 atoms, 200 k-points, spin-polarised): 4.1 min on 16 vCPUs (AMD EPYC).", "Together these used 3.1 vCPU-hours."]}}